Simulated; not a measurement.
{"formula": "ZrSe2I2", "space_group": "C2/m", "property": "refractive index and optical absorption", "method": {"name": "r²SCAN+rVV10 by independent particles, moved to HSE06's gap, without excitons, local fields, phonons or spin–orbit coupling", "program": "dft", "known_error": "In our tests on 54 crystals with direct gaps over 1.2 eV, it missed the refractive index measured below the gap by 3% on average, while Abbe numbers were about a quarter too high, and absorption near the edge was often only half the measured."}, "notes": ["Local fields would lower the index and the absorption most for light polarised perpendicular to its layers. In our tests on four layered semiconductors, that index less the one within the layers was 0.2 to 0.6 too high, so a large birefringence may be half the real one, and a small one many times too small or of the wrong sign. If p, d or f levels of I form a band edge, spin–orbit coupling mixes them, which can brighten a weak or forbidden transition, though not one that parity forbids, and can shrink the spread between polarisations.", "The onsets share the error of HSE06's gap. In our tests on 150 semiconductors to which it gave 1 to 4 eV, HSE06 missed the measured gap by 0.3 eV on average, and was up to about 1 eV too narrow in ionic ones.", "Coordinates of k are in the reciprocal axes of the conventional cell.", "The remaining notes are on the crystal's structure and ground state.", "The gap in r²SCAN+rVV10 is typically 20 to 30% too narrow, by our tests.", "With spin–orbit coupling a gap in r²SCAN+rVV10 is usually too narrow, so it needn't be nearer the real one than the gap without."], "caution": "Some of these results are doubtful; see the notes after them.", "structure": {"cell": {"a": 7.294, "b": 12.768, "c": 7.494, "beta": 110.71}, "sites": [["Zr", "4g", 0, 0.1361, 0], ["Se", "4i", 0.1232, 0, 0.307], ["Se", "4i", 0.3096, 0, 0.1107], ["I", "8j", 0.237, 0.2043, 0.7556]], "relaxed_in": "r²SCAN+rVV10", "starting_structure": "a calculated one, made by putting other elements into a structure from the Materials Project or the Crystallography Open Database and relaxing it with the learned potential PET-OMat"}, "values": {"refractive_index_at_long_wavelengths": 2.54, "electronic_permittivity": 6.47, "refractive_index_at_589_nm": 3.06, "refractive_index_at_589_nm_by_polarisation": {"perpendicular to the ab plane": 2.7, "along a": 2.97, "along b": 3.46}, "birefringence_at_long_wavelengths": 0.168, "birefringence_at_589_nm": 0.758, "abbe_number": null, "onset_of_direct_absorption_at_1_per_μm_eV": 2.03, "onset_above_band_gap_eV": 0.13, "onset_of_direct_absorption_at_10_per_μm_eV": 2.56, "direct_absorption_at_589_nm_per_μm": 4.1, "efficiency_of_an_ideal_solar_cell_0.5_μm_thick_by_direct_absorption_percent": 21.1}, "ground_state": {"method": "r²SCAN+rVV10", "program": "dft", "energy_above_hull_meV_per_atom": 0, "magnetic_order": "none"}, "notes_on_the_results": {"notes": ["Every transition is moved up by 0.54 eV, which makes the least direct gap 1.94 eV, as in HSE06. The band gap in HSE06 is 1.91 eV, and without phonons nothing is absorbed between the two.", "The transition across r²SCAN+rVV10's least direct gap, at a point near k = (0.43, 0, −0.56), is weak: its Kane energy 2|p|²/m is 0.02 eV, as a mean over polarisations. The first transition at that point whose mean Kane energy is 1 eV or more lies 2.39 eV higher.", "Some polarisation reaches 1 per μm at 1.98 eV, and at 2.23 eV all of them do, a spread of 0.25 eV. The first polarisation lies nearly perpendicular to the bc plane and the last at 3° from c, 85° apart.", "Up to 9 eV, the mean ε₂, smoothed by 0.1 eV, has a peak of 11 at 4.8 eV.", "Light of 589 nm lies above the direct gap, so the index there is the real part of a complex one, which we haven't tested and which can change fast with the wavelength. The mean index doesn't rise from 656 nm to 486, where it is 2.83 and 2.81, so it has no Abbe number.", "Sunlight (AM1.5G) offers 16.8 mA/cm² above the band gap of 1.91 eV, of which a film 500 nm thick on a mirror, with no reflection at its front, absorbs 14.3. With only the radiative loss of a perfect absorber with that gap, a film's efficiency would be 21.1%.", "Spin–orbit coupling, which is left out, narrows the least direct gap by 0.13 eV, and may move the onsets by as much."]}, "run_times": {"this_property": ["HSE06 single point with band energies (10 atoms, 60 k-points, bands at 7 k-points): 36 s on 16 vCPUs (AMD EPYC).", "r²SCAN+rVV10 single point with independent-particle optics (10 atoms, 60 k-points, 30-point k-mesh for the optics, 145 bands, k·p interpolation between the k-points): 88 s on 4 vCPUs (Intel Xeon).", "r²SCAN+rVV10 single point with independent-particle optics (10 atoms, 60 k-points, 1 k-point for the optics, 27 empty bands): 41 s on 4 vCPUs (Intel Xeon).", "Together these used 18 vCPU-minutes."]}}